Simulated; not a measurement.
{"formula": "Ba2MnPuO6", "space_group": "Fm-3m", "property": "orbital make-up of the electronic states", "method": {"name": "r²SCAN+U (U = 1.7 eV on Mn and 1 eV on Pu), with Löwdin's projections of the states", "program": "dft", "known_error": "We haven't tested it with a U on an f shell, and without a U another choice of orbitals often changes a share by 10 to 60% of itself, and typically moves a centre by 0.1 eV, or by 0.3 for an early metal's d and 0.7 for a metal's p."}, "notes": ["The DFT code projects the states on free atoms' orbitals, made orthogonal by Löwdin's method, and our own script averages over energy, so counts and shares are approximate.", "A shell's centre is the mean energy of the middle 80% of its filled states, over all its element's atoms, and its marks are the means around their 10% and 90% points. Its count includes its share of the bonds, so a formally empty shell has one too.", "What a shell has below the lowest energy that is counted, as in the 2s bands of N, O and F, is left out, so its count can be short.", "Energies are from the valence-band top, and states are counted down to −12 eV, or −17 for Ba 5p. A shell may have gaps between its marks, so its centre is a mean and needn't be a level. Weight in a distant band can pull a mark far out, and the centre too.", "The U lowers the filled states of the shell that it acts on and raises the empty ones, so these figures depend on its size.", "In reality the 5f states of Pu are much changed by spin–orbit coupling and by correlation, which are left out, so their figures are only a rough guide.", "The shares of the highest filled and the lowest empty state are means over any states that are degenerate with them. Those within 0.3 eV can differ, since a flatter band nearby can outweigh that state.", "The rest of the states lies in shells that aren't named, such as most elements' outer s, or in no orbital, as between the atoms. Most metals' empty p shells aren't projected on, so their neighbours' counts and shares take in part of that weight.", "The empty d shell of Ba is projected on for the shares, and not for the counts.", "The d shells of Ba and Pu are wide enough to take in part of the neighbours' states, so their weight in the filled states can be too high.", "These states are calculated without spin–orbit coupling, which would split Ba 5p.", "The remaining notes are on the crystal's structure and ground state.", "In our tests on oxides, the gap in r²SCAN with a U missed measured ones by 0.5 eV on average, and was about as often too wide as too narrow.", "With spin–orbit coupling a gap in r²SCAN+U is usually too narrow, so it needn't be nearer the real one than the gap without.", "r²SCAN+U can choose the wrong magnetic order, or give one to a crystal that really has none."], "caution": "The crystal's structure or ground state is in some doubt; see the notes after the results.", "structure": {"cell": {"a": 8.284}, "sites": [["Ba", "8c", 0.25, 0.25, 0.25], ["Mn", "4a", 0, 0, 0], ["Pu", "4b", 0.5, 0.5, 0.5], ["O", "24e", 0.234, 0, 0]], "relaxed_in": "r²SCAN+U (U = 1.7 eV on Mn and 1 eV on Pu)", "starting_structure": "a calculated one from the Materials Project"}, "values": {"filled_shells": {"Ba 5p": {"electrons_per_atom": 5.9, "centre_eV": -11.5, "lower_mark_eV": -11.8, "upper_mark_eV": -10.4}, "Mn 3d": {"electrons_per_atom": 4.8, "centre_eV": -4.4, "lower_mark_eV": -5.4, "upper_mark_eV": -1.7}, "Pu 6d": {"electrons_per_atom": 1.7, "centre_eV": -3.72, "lower_mark_eV": -8.9, "upper_mark_eV": -2.3}, "Pu 5f": {"electrons_per_atom": 4.8, "centre_eV": -1.66, "lower_mark_eV": -3.6, "upper_mark_eV": -0.4}, "O 2p": {"electrons_per_atom": 5.0, "centre_eV": -2.8, "lower_mark_eV": -4.9, "upper_mark_eV": -1.2}}, "shares_within_0.3_eV_of_the_valence_band_top_percent": {"Pu 5f": 56, "O 2p": 36, "Mn 3d": 3, "Ba 5d": 1, "Pu 6d": 1, "the rest": 3}, "shares_within_0.3_eV_of_the_conduction_band_bottom_percent": {"Pu 5f": 50, "Mn 3d": 25, "O 2p": 17, "Pu 6d": 1, "Ba 5d": 1, "the rest": 5}, "shares_of_the_highest_filled_state_percent": {"Pu 5f": 55, "O 2p": 41, "Ba 5d": 1, "the rest": 3}, "shares_of_the_lowest_empty_state_percent": {"Mn 3d": 56, "O 2p": 28, "Pu 6d": 7, "the rest": 9}}, "ground_state": {"method": "r²SCAN+U", "program": "dft", "energy_above_hull_meV_per_atom": 25, "magnetic_order": "antiferromagnetic"}, "notes_on_the_results": {"notes": ["The highest energy at which Ba 5p holds most of the states is −11.23 eV, and the next band begins 5.60 eV above that.", "The remaining notes are on the crystal's structure and ground state.", "The ground state's moments on plutonium are the spins alone, without the orbital moments that spin–orbit coupling brings. The real moments on plutonium, and their order, may be quite different, or they may vanish.", "An order of the f orbitals shifts atoms by up to 0.05 Å, which is averaged out in the structure that is given.", "The electrons with a U may settle in several states, and this is the lowest that a search found in this cell."]}, "run_times": {"this_property": ["r²SCAN+U single point with density of states, 2 runs (20 atoms, 75 k-points, 700-point k-mesh for the density of states, spin-polarised): 2.5 to 4.9 min each on 16 vCPUs (Intel Xeon).", "Of these, the runs added for the analysis of the shells (methods run: r²SCAN+U) used 39 vCPU-minutes.", "Of these, the runs added for the analysis of the band edges (methods run: r²SCAN+U) used 78 vCPU-minutes.", "A calculation may also rest on runs that weren't added for it."]}}